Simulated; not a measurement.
{"material": "amorphous SiO₂/largely crystalline HfO₂ with an oxide layer of 75% Ca and 25% Nb", "family": "dipole layers between amorphous silica and largely crystalline hafnia", "design": {"dopant": "Nb", "codopant": "Ca", "share": 75}, "added_cations_1e14_per_cm2": {"Ca": 5.44, "Nb": 1.81}, "method": "Learned potentials made this structure. NEP89 quenched the two films, and PET-MAD relaxed them, and then, with every mass set to 25 u, melted the middle of the stack at 5000 K, held it at 3200 K for 4.5 ps, cooled it to 1400 K in 9 ps and then to 100 K, and relaxed it. r²SCAN at 500 eV (PAW, Γ point, dipole correction) then relaxed it for up to 12 steps, towards 0.12 eV/Å. Atoms tagged 0 stayed where the potentials put them, and those tagged 2 moved as one body. The undoped stacks' and crystalline oxides' values were calculated beforehand in the DFT code, with the same PAW files. A threshold shift is the vacuum step of a blank, which is the same stack with a layer of HfO₂, less this stack's.", "check_against_measurements": "This method missed its check: for six elements, differences between mean shifts were 0.32 V off, where 0.25 was allowed and predicting no change gives 0.44. That supports a large change's direction, and not its size. The other quantities are unchecked. No measured shift was compared for Ca. No measured shift was compared for Nb.", "limits": "There is no silicon channel, gate metal or fixed charge, and the layer was put at the interface by hand. The potentials have no explicit long-range electrostatics. PET-MAD's energies favour large dipoles more than r²SCAN's do, so it probably exaggerates differences between layers. The slab's free faces can set its gap. The melt's height is fixed by an assumed volume for each oxide, which the added thickness mostly repeats.", "note": "This is one small glass. Its step scatters from glass to glass by 0.6 to 1.2 V, depending on the layer, so only the mean of many is a prediction. A state's shares are as the DFT code divides it among the atoms, and another division would give other shares.", "zero_of_the_shifts": "The blank only adds HfO₂ to HfO₂, which should shift nothing, yet its vacuum step lies 0.26 ± 0.05 V from that of the stack with no layer, for an unknown cause. So the zero of these shifts is unsure by about that much, and those from the blank were mostly more negative than the measured ones.", "threshold_shift_of_all_cells_V": {"mean": -0.777, "standard_error": 0.077, "cells": 128, "mean_from_the_stack_with_no_layer": -0.513}, "r2SCAN": {"vacuum_step_hafnia_less_silica_eV": -0.073, "slab_gap_eV": 3.35, "highest_filled_state_shares": {"Si": 0.0, "O": 0.94, "Hf": 0.06, "Ca": 0.0, "Nb": 0.0}, "lowest_empty_state_shares": {"Si": 0.03, "O": 0.33, "Hf": 0.05, "Ca": 0.01, "Nb": 0.58}, "threshold_shift_V": -1.088, "largest_force_left_eV_per_angstrom": 0.37, "dopants": {"Ca": {"effective_coordination_number": 5.34, "oxygen_bond_angstrom": 2.385, "share_of_its_oxygens_on_Si": 0.52, "share_of_its_oxygens_on_Hf": 0.52}, "Nb": {"effective_coordination_number": 3.9, "oxygen_bond_angstrom": 1.887, "share_of_its_oxygens_on_Si": 0.4, "share_of_its_oxygens_on_Hf": 0.5}}, "Si_O_Si_bridges": 43, "oxygens_on_one_Si": 11, "O_O_bonds": 0}, "structure_from_the_learned_potentials": {"cell_angstrom": [10.5, 10.5, 29.0], "elements": "Si Si O O Si O Si O Si Si O O O O O O Si O O Si O O Si O O O O O Si O O O O Si O O Si Si O O Si O Si Si O O Si Si O O O O O O Si O O O O O O O Si O O Si O Si Si O O Si O O O O O O Hf O Hf O O O Hf O O O O O O O Hf O O Hf O O O Hf O Hf Hf Hf Hf O Hf O Hf Hf O Hf O O O O O Hf O O Hf Hf O O Hf Hf O O O O O O O O O Hf Hf O O O Hf O Hf Hf O Ca O Nb O O O O Ca Ca O O O Nb Ca O Ca O Ca", "tags": "0101000011100001110111100100111111100110000111000101011000111001111011102221111221112111112212221111212212212112212121122121211112111222112111121111111111111111111", "positions_angstrom": [[4.026, 0.804, 6.09], [6.765, 1.029, 12.343], [7.85, 9.579, 5.244], [8.03, 6.232, 9.898], [6.425, 9.243, 6.002], [7.815, 1.216, 8.458], [9.622, 6.257, 5.92], [5.628, 2.714, 8.738], [4.748, 7.688, 10.801], [2.859, 2.447, 10.574], [2.187, 5.804, 11.983], [0.784, 2.546, 5.4], [5.471, 4.987, 5.451], [0.204, 5.222, 5.219], [9.85, 6.064, 7.538], [5.943, 7.637, 9.704], [7.042, 2.21, 9.491], [1.441, 8.07, 11.361], [6.724, 6.075, 7.512], [6.635, 6.301, 9.11], [10.338, 4.142, 9.377], [3.609, 3.838, 10.104], [9.541, 3.718, 10.706], [9.876, 7.841, 5.573], [8.093, 5.905, 5.41], [4.607, 9.273, 11.059], [2.8, 4.302, 5.339], [1.184, 4.244, 7.412], [8.339, 6.184, 11.508], [6.624, 1.315, 10.765], [1.227, 6.322, 9.357], [1.98, 1.964, 9.294], [7.279, 2.23, 13.24], [4.754, 4.032, 8.981], [5.678, 5.125, 9.703], [3.598, 0.368, 7.624], [8.024, 10.09, 8.368], [2.052, 6.733, 10.66], [4.824, 6.941, 12.228], [4.524, 2.376, 5.934], [1.084, 0.961, 5.703], [5.212, 10.276, 5.618], [9.383, 9.387, 5.814], [8.732, 9.35, 11.396], [8.929, 1.091, 17.468], [2.533, 2.766, 12.095], [1.238, 4.073, 5.8], [2.177, 0.593, 8.413], [4.113, 4.438, 7.591], [4.01, 1.276, 10.526], [6.049, 7.687, 5.604], [3.474, 7.094, 10.004], [2.629, 0.649, 5.222], [8.282, 9.483, 9.85], [4.074, 0.138, 11.645], [6.734, 9.429, 7.604], [9.28, 9.691, 7.419], [1.032, 0.646, 7.29], [8.022, 3.358, 10.074], [10.2, 2.688, 11.681], [10.274, 9.949, 11.508], [10.432, 10.447, 5.121], [4.257, 4.004, 6.034], [7.706, 10.154, 12.399], [9.609, 5.191, 11.556], [1.31, 9.641, 11.024], [1.756, 9.915, 9.492], [0.467, 5.274, 8.432], [4.139, 8.934, 15.381], [8.593, 7.789, 11.929], [2.42, 10.425, 12.006], [6.55, 6.152, 5.917], [5.414, 9.827, 23.067], [7.879, 8.408, 21.724], [2.864, 9.951, 23.18], [6.959, 5.808, 15.172], [9.316, 4.275, 14.227], [0.127, 1.215, 21.175], [2.157, 2.968, 16.957], [10.387, 9.978, 23.223], [9.715, 1.404, 22.87], [1.226, 8.674, 17.395], [5.9, 5.359, 17.456], [6.445, 8.356, 17.529], [9.482, 4.741, 22.737], [1.303, 10.101, 19.491], [3.629, 4.457, 17.057], [9.182, 2.855, 19.284], [6.919, 6.68, 19.6], [0.162, 4.81, 21.108], [2.975, 6.608, 23.108], [7.904, 4.556, 21.553], [4.987, 1.501, 19.086], [0.479, 3.067, 23.017], [8.348, 6.434, 23.198], [6.635, 10.012, 21.497], [7.388, 3.163, 15.862], [4.401, 7.098, 15.095], [5.305, 5.076, 21.069], [4.924, 5.152, 15.623], [5.443, 1.352, 21.261], [4.964, 8.283, 18.899], [4.118, 8.29, 22.618], [1.808, 3.063, 21.491], [7.76, 9.958, 17.98], [2.631, 8.317, 21.204], [1.52, 10.014, 21.574], [6.272, 3.177, 19.002], [4.17, 1.104, 22.871], [10.397, 1.232, 19.009], [3.111, 8.743, 14.012], [9.541, 8.083, 22.775], [0.288, 6.494, 23.079], [0.764, 6.522, 19.278], [2.709, 4.855, 21.264], [0.938, 4.535, 17.321], [5.696, 1.794, 23.879], [4.764, 4.727, 19.1], [6.513, 10.16, 19.518], [8.566, 3.014, 23.579], [6.844, 6.382, 21.681], [10.419, 4.547, 19.012], [7.954, 0.924, 22.149], [1.194, 2.937, 19.427], [4.238, 4.991, 22.772], [7.518, 6.526, 17.737], [3.805, 8.539, 17.01], [8.942, 8.079, 17.732], [8.691, 4.904, 17.919], [3.395, 3.068, 22.942], [0.127, 8.253, 21.147], [3.328, 10.466, 15.642], [5.4, 3.754, 14.298], [5.467, 6.82, 23.055], [2.648, 1.199, 21.35], [1.602, 6.518, 21.51], [7.79, 2.81, 17.766], [5.299, 8.338, 20.956], [5.927, 4.347, 23.559], [3.843, 3.077, 19.645], [2.594, 10.22, 17.627], [3.723, 1.647, 17.476], [0.044, 8.428, 18.939], [6.756, 2.861, 22.639], [7.24, 5.566, 12.522], [1.834, 0.658, 14.185], [5.632, 9.437, 14.994], [2.72, 6.852, 13.754], [1.86, 2.653, 15.072], [3.891, 6.603, 18.981], [6.411, 1.088, 17.47], [9.224, 10.009, 19.398], [4.369, 4.464, 12.348], [0.884, 3.935, 13.263], [5.153, 0.657, 12.788], [1.126, 1.171, 17.363], [3.28, 5.107, 14.223], [7.562, 4.121, 14.232], [5.37, 1.311, 15.434], [3.991, 10.083, 19.097], [2.169, 6.555, 17.229], [1.33, 6.796, 14.822], [6.449, 7.621, 13.793]]}, "structure_after_r2SCAN": {"cell_angstrom": [10.5, 10.5, 29.0], "elements": "Si Si O O Si O Si O Si Si O O O O O O Si O O Si O O Si O O O O O Si O O O O Si O O Si Si O O Si O Si Si O O Si Si O O O O O O Si O O O O O O O Si O O Si O Si Si O O Si O O O O O O Hf O Hf O O O Hf O O O O O O O Hf O O Hf O O O Hf O Hf Hf Hf Hf O Hf O Hf Hf O Hf O O O O O Hf O O Hf Hf O O Hf Hf O O O O O O O O O Hf Hf O O O Hf O Hf Hf O Ca O Nb O O O O Ca Ca O O O Nb Ca O Ca O Ca", "tags": "0101000011100001110111100100111111100110000111000101011000111001111011102221111221112111112212221111212212212112212121122121211112111222112111121111111111111111111", "positions_angstrom": [[4.026, 0.804, 6.09], [6.795, 1.172, 12.321], [7.85, 9.579, 5.244], [7.994, 6.263, 9.928], [6.425, 9.243, 6.002], [7.815, 1.216, 8.458], [9.622, 6.257, 5.92], [5.628, 2.714, 8.738], [4.747, 7.811, 10.72], [2.812, 2.423, 10.561], [2.217, 5.767, 11.61], [0.784, 2.546, 5.4], [5.471, 4.987, 5.451], [0.204, 5.222, 5.219], [9.85, 6.064, 7.538], [5.946, 7.676, 9.645], [7.057, 2.235, 9.461], [1.345, 8.042, 11.256], [6.724, 6.075, 7.512], [6.619, 6.313, 9.112], [10.429, 4.235, 9.511], [3.582, 3.8, 10.082], [9.5, 3.773, 10.755], [9.876, 7.841, 5.573], [8.093, 5.905, 5.41], [4.823, 9.366, 11.14], [2.8, 4.302, 5.339], [1.184, 4.244, 7.412], [8.277, 6.294, 11.553], [6.631, 1.366, 10.737], [1.334, 6.428, 9.088], [1.944, 1.963, 9.27], [7.289, 2.47, 13.08], [4.739, 4.016, 8.981], [5.624, 5.152, 9.701], [3.598, 0.368, 7.624], [8.024, 10.09, 8.368], [2.077, 6.842, 10.425], [4.688, 6.965, 12.083], [4.524, 2.376, 5.934], [1.084, 0.961, 5.703], [5.212, 10.276, 5.618], [9.383, 9.387, 5.814], [8.764, 9.45, 11.419], [8.202, 1.127, 17.281], [2.395, 2.66, 12.068], [1.238, 4.073, 5.8], [2.177, 0.593, 8.413], [4.113, 4.438, 7.591], [3.997, 1.284, 10.48], [6.049, 7.687, 5.604], [3.444, 7.452, 9.845], [2.629, 0.649, 5.222], [8.316, 9.542, 9.866], [4.132, 0.2, 11.642], [6.734, 9.429, 7.604], [9.28, 9.691, 7.419], [1.032, 0.646, 7.29], [8.045, 3.404, 9.998], [10.099, 2.722, 11.754], [10.333, 10.03, 11.543], [10.432, 10.447, 5.121], [4.257, 4.004, 6.034], [7.784, 10.326, 12.417], [9.496, 5.231, 11.614], [1.342, 9.636, 11.01], [1.756, 9.909, 9.471], [0.467, 5.274, 8.432], [3.477, 8.976, 15.116], [8.629, 7.89, 11.911], [2.495, 10.378, 11.95], [6.55, 6.152, 5.917], [4.609, 9.8, 22.807], [7.075, 8.381, 21.465], [2.06, 9.924, 22.921], [6.559, 5.972, 15.258], [9.104, 4.5, 14.224], [-0.665, 1.193, 20.916], [1.624, 2.99, 16.911], [9.582, 9.951, 22.964], [8.911, 1.377, 22.611], [0.537, 8.624, 17.119], [5.502, 4.858, 17.254], [5.766, 8.333, 17.215], [8.678, 4.714, 22.478], [0.562, 10.072, 19.217], [3.066, 4.517, 16.75], [8.524, 2.883, 19.062], [6.006, 6.644, 19.261], [-0.623, 4.797, 20.858], [2.171, 6.581, 22.848], [7.099, 4.529, 21.294], [4.293, 1.447, 18.816], [-0.325, 3.04, 22.757], [7.544, 6.407, 22.938], [5.831, 9.985, 21.238], [7.249, 3.247, 15.744], [3.963, 7.05, 14.872], [4.506, 5.034, 20.823], [4.476, 5.127, 15.428], [4.639, 1.325, 21.002], [4.306, 8.244, 18.63], [3.314, 8.263, 22.359], [1.004, 3.036, 21.232], [7.072, 9.966, 17.73], [1.827, 8.29, 20.945], [0.716, 9.987, 21.314], [5.612, 3.047, 19.071], [3.366, 1.077, 22.612], [9.692, 1.217, 18.733], [2.572, 8.593, 13.767], [8.736, 8.056, 22.516], [-0.516, 6.466, 22.82], [0.13, 6.528, 19.066], [1.904, 4.828, 21.004], [0.376, 4.577, 17.126], [4.892, 1.767, 23.619], [4.168, 4.697, 18.828], [5.782, 10.117, 19.234], [7.762, 2.986, 23.32], [6.04, 6.355, 21.421], [9.791, 4.578, 18.773], [7.15, 0.897, 21.89], [0.498, 2.906, 19.176], [3.434, 4.964, 22.513], [6.853, 6.5, 17.385], [3.121, 8.534, 16.692], [8.255, 8.039, 17.474], [8.092, 5.022, 17.825], [2.59, 3.041, 22.682], [-0.68, 8.222, 20.884], [2.563, 10.447, 15.26], [5.216, 3.818, 14.153], [4.663, 6.793, 22.795], [1.844, 1.172, 21.09], [0.798, 6.491, 21.25], [7.069, 2.906, 17.698], [4.506, 8.325, 20.697], [5.122, 4.32, 23.299], [3.078, 3.09, 19.101], [1.875, 10.191, 17.307], [3.123, 1.528, 17.131], [-0.65, 8.397, 18.668], [5.951, 2.834, 22.38], [7.121, 5.774, 12.554], [1.268, 1.067, 13.672], [4.966, 9.515, 14.778], [2.406, 6.741, 13.439], [1.416, 2.76, 14.989], [3.272, 6.554, 18.589], [5.732, 1.183, 17.245], [8.512, 9.972, 19.122], [4.362, 4.557, 12.174], [0.666, 4.162, 13.336], [5.184, 0.822, 12.762], [0.478, 1.202, 17.141], [3.007, 4.994, 13.914], [7.374, 4.207, 14.203], [4.588, 1.284, 15.267], [3.263, 10.038, 18.793], [1.565, 6.532, 16.966], [0.886, 6.492, 14.279], [6.044, 7.697, 13.834]]}, "run_times": ["melt and quench of 2 cells with the learned potential PET-MAD, 64 runs (163 atoms): 3,437 to 7,328 s each on 4 vCPUs (AMD EPYC).", "r²SCAN relaxation, 128 runs (163 atoms): 124 to 927 s each on 16 vCPUs (AMD EPYC, Intel Xeon).", "HSE06 single point, 4 runs (163 atoms): 582 to 1,084 s each on 16 vCPUs (AMD EPYC, Intel Xeon)."]}